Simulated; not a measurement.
{"formula": "MnPd3", "space_group": "I4/mmm", "property": "magnetocrystalline anisotropy and orbital moments", "method": {"name": "r²SCAN with spin–orbit coupling, in the projected form, by second variation, summed by tetrahedra", "program": "dft", "known_error": "On 20 ferromagnetic metals in our tests, given their measured structures and orders, it had the measured easy direction for 16 and the anisotropy constant within a factor of two for 10, but another order can reverse its sign. r²SCAN has no unique form for spins that can tilt. On 60 random magnets with small cells, in the DFT code but with smearing, older PAW data and coarser k-meshes, the spin–orbit part in its multicollinear form, which we trust less, differed from the projected form's by a median of 21%, and had the other sign for 6. In the projected form, second variation came within 10% of self-consistent runs for 56 of the 58 of those that had both."}, "notes": ["The anisotropy is for 0 K, and includes the dipolar energy. We haven't tested the orbital moments against measurements.", "An element's sites are numbered as they come in the structure.", "The remaining notes are on the crystal's structure and ground state.", "r²SCAN can give a metal moments that are too large, or that the real one lacks, and can choose the wrong order."], "structure": {"cell": {"a": 3.897, "c": 15.656}, "sites": [["Mn", "4e", 0, 0, 0.1243], ["Pd", "4c", 0, 0.5, 0], ["Pd", "4d", 0, 0.5, 0.25], ["Pd", "4e", 0, 0, 0.3749]], "relaxed_in": "r²SCAN", "starting_structure": "a measured one from the Crystallography Open Database"}, "values": {"anisotropy_constant_MJ_per_m3": 0.64, "anisotropy_energy_meV_per_magnetic_atom": 0.24, "easy_axis": "c", "direction_is_clear_of_the_k_point_error": true, "orbital_moments_μB": {"spins along c": {"Mn": 0.013, "Pd1": 0.016, "Pd3": 0.01}, "spins along a": {"Mn": 0.014, "Pd1": 0.017, "Pd3": 0.013}}}, "ground_state": {"method": "r²SCAN", "program": "dft", "energy_above_hull_meV_per_atom": 0, "magnetic_order": "antiferromagnetic"}, "notes_on_the_results": {"notes": ["In the calculated order, spins are parallel out to 3.90 Å, and opposed in all of the Mn–Mn pairs at 4.81 Å and in none at 5.51 Å. The real crystal's pattern can be another.", "Spin–orbit coupling is added to the collinear state by second variation. In r²SCAN the spin moments within atomic spheres are Mn ±4.20, Pd1 ±0.21, Pd3 ±0.18 μB.", "The easy axis is c. Spins at right angles to it, along a, cost 0.236 meV per magnetic atom more, so K = 0.64 MJ/m³, to within about 0.09 from the k-points and how they are summed.", "In meV per magnetic atom, the energy along a less that along c is made of +0.295 from spin–orbit coupling in second variation with smearing, +0.068 from removing the smearing and −0.127 from the dipolar fields between the atoms (without a sample's shape). Half the change in each element's spin–orbit energy is Mn +0.003, Pd +0.295. That splits what two elements cause together equally between them, and would add up to the first part if second order were exact.", "Orbital moments are means over a site's atoms, projected on orthogonalised (Löwdin) atomic orbitals, in second variation, and positive where parallel to the atom's spin.", "The dipolar part is summed over the spin density of the run without spin–orbit coupling. It leaves out each atom's field on itself, taking an atom to be all the points that lie nearest to it.", "In its projected form, r²SCAN sees the spin density only along the direction that is being tested, so a tilt of the spins away from that direction has no exchange field.", "The finest k-mesh has 5,400 points. The directions' energies are summed on it by tetrahedra, which have no smearing but converge more slowly with the k-mesh. The density, the spin and orbital moments and the elements' shares have a Gaussian smearing of 0.1 eV. The PAW data and the cutoff, of 528 eV, are the defaults of the DFT code."]}, "run_times": {"this_property": ["r²SCAN single point (16 atoms, 200 k-points, spin-polarised): 18 s on 8 vCPUs (Intel Xeon).", "NumPy and SciPy, dipolar sum over the spin density: 4 s on 8 vCPUs (Intel Xeon).", "r²SCAN single point with force-theorem magnetic anisotropy, continued from the converged state, 2 runs (16 atoms, 200 k-points, spin-polarised): 3.6 min (1,600-point k-mesh for the non-self-consistent bands) and 8.4 min (5,400-point k-mesh for the non-self-consistent bands) on 8 vCPUs (Intel Xeon).", "Together these used 99 vCPU-minutes."]}}